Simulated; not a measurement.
{"formula": "K3Ba3IrO8", "space_group": "R-3m", "property": "orbital make-up of the electronic states", "method": {"name": "r²SCAN, with Löwdin's projections of the states", "program": "our DFT code", "known_error": "In our tests on 61 crystals, our DFT code and VASP agreed within 0.05 eV on a centre and 1 point on a share nine times in ten, but another choice of orbitals often changes a share by 10 to 60% of itself, and typically moves a centre by 0.1 eV, or by 0.3 for an early metal's d and 0.7 for a metal's p."}, "notes": ["Our DFT code projects the states on free atoms' orbitals, made orthogonal by Löwdin's method, and our own script averages over energy, so counts and shares are approximate.", "A shell's centre is the mean energy of the middle 80% of its filled states, over all its element's atoms, and its marks are the means around their 10% and 90% points. Its count includes its share of the bonds, so a formally empty shell has one too.", "What a shell has below the lowest energy that is counted, as in the 2s bands of N, O and F, is left out, so its count can be short.", "Energies are from the Fermi level, and states are counted down to −12 eV, or −17 for K 3p and Ba 5p. A shell may have gaps between its marks, so its centre is a mean and needn't be a level. Weight in a distant band can pull a mark far out, and the centre too.", "Densities of states are of both spins, and are converged to about 5%, except beside narrow peaks and in dips. Those at the Fermi level are averaged over about 0.1 eV, so beside a steep edge they take in its tail.", "The empty d shell of K isn't projected on, though those of Ca, Sr and Ba are. So the other atoms' figures take in part of that weight, and can read up to about a fifth higher than they would beside one of those three.", "The rest of the states lies in shells that aren't named, such as most elements' outer s, or in no orbital, as between the atoms. Most metals' empty p shells aren't projected on, so their neighbours' counts and shares take in part of that weight.", "The empty d shell of Ba is projected on for the shares, and not for the counts.", "The d shell of Ba is wide enough to take in part of the neighbours' states, so its weight at the Fermi level can be too high.", "These states are calculated without spin–orbit coupling, which would split Ba 5p and Ir 5d.", "The remaining notes are on the crystal's structure and ground state.", "Without a U, r²SCAN can turn an insulating oxide or halide with moments into a metal.", "The magnetic orders were compared without spin–orbit coupling, which is strong on Ir, and can change which is lowest.", "r²SCAN can give a metal moments that are too large, or that the real one lacks, and can choose the wrong order."], "caution": "The crystal's structure or ground state is in some doubt; see the notes after the results.", "structure": {"cell": {"a": 7.487, "c": 18.578}, "sites": [["K", "9d", 0.5, 0, 0.5], ["Ba", "9e", 0.5, 0, 0], ["Ir", "3a", 0, 0, 0], ["O", "6c", 0, 0, 0.2602], ["O", "18h", 0.1231, 0.8769, 0.0588]], "relaxed_in": "r²SCAN", "starting_structure": "a calculated one from the Alexandria database"}, "values": {"filled_shells": {"K 3p": {"electrons_per_atom": 6.0, "centre_eV": -12.75, "lower_mark_eV": -13.0, "upper_mark_eV": -12.6}, "Ba 5p": {"electrons_per_atom": 5.9, "centre_eV": -11.24, "lower_mark_eV": -11.8, "upper_mark_eV": -10.2}, "Ir 5d": {"electrons_per_atom": 5.9, "centre_eV": -5.41, "lower_mark_eV": -6.2, "upper_mark_eV": -1.4}, "O 2p": {"electrons_per_atom": 5.1, "centre_eV": -2.01, "lower_mark_eV": -5.3, "upper_mark_eV": -0.4}}, "states_at_the_fermi_level_per_eV_per_atom": 0.64, "mean_states_per_eV_per_atom_in_ranges_from_the_fermi_level": {"−1.5 to 0 eV": 0.89, "−0.3 to 0 eV": 0.92, "0 to 0.3 eV": 0.23, "0 to 1.5 eV": 0.18}, "shares_at_the_fermi_level_percent": {"O 2p": 72, "Ir 5d": 20, "Ba 5d": 1, "the rest": 6}, "states_at_the_fermi_level_per_eV_per_atom_of_its_element": {"Ba 5d": 0.047, "Ir 5d": 1.94, "O 2p": 0.87}}, "ground_state": {"method": "r²SCAN", "program": "our DFT code", "energy_above_hull_meV_per_atom": 72, "magnetic_order": "ferromagnetic"}, "notes_on_the_results": {"notes": ["Within 1.5 eV of the Fermi level the density of states, per eV and atom and averaged over about 0.1 eV, is highest (1.95) at −1.30 eV. It stays above half of that from −1.98 to −1.07 eV, which reaches beyond those 1.5 eV. Within 1.5 eV of the Fermi level it is lowest (0.000) at the upper end of that range.", "The remaining notes are on the crystal's structure and ground state.", "The Ir ions lie on a symmetry axis and, by a rough count from the net moment, may have their d level partly filled. Uniform strains that split it led to no clearly lower state, but no run started from a Jahn–Teller distortion that alternates from ion to ion. So r²SCAN could have missed a gap that needs such a distortion, or an order of the orbitals or charges.", "The ground state's Fermi level lies about 0.1 eV below a gap of about 0.5 eV, with 1 hole between them for every 15 atoms."]}, "run_times": {"this_property": ["Our DFT code, r²SCAN single point with density of states, 2 runs (15 atoms, 6×6×6 k-mesh, 11×11×11 k-mesh for the density of states, spin-polarised): 76 to 81 s each on 16 vCPUs (Intel Xeon).", "Of these, the runs added for the analysis of the shells (methods run: r²SCAN) used 22 vCPU-minutes.", "Of these, the runs added for the analysis of the Fermi level (methods run: r²SCAN) used 20 vCPU-minutes.", "A calculation may also rest on runs that weren't added for it."]}}